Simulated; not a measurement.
{"reaction": "GeCl(NH2)3 → GeCl(NH2)2 + NH2", "what": "Loss of NH2 from triaminochlorogermane as a radical, in the gas", "ligands": {"NH2": "amido"}, "about": "Each species is calculated as one uncharged molecule in vacuum, in its lowest form found, whatever its form in a real solid, liquid or vapour. Molecules are chosen to fill series, and some have never been made.", "series": ["Loss of NH2 from MCl(NH2)3 as a radical, in the gas", "Loss of X from GeClX3 as a radical, in the gas", "Loss of NH2 from Ge(NH2)3Z as a radical, in the gas", "Loss of NH2 from Ge(NH2)ₙCl₄₋ₙ as a radical, in the gas"], "method": {"program": "The DFT code, in Gaussian basis sets, with all electrons and scalar relativity (X2C).", "structures": "Shapes, conformers and spins were searched with the learned potential OrbMol-v2. The lowest few of each spin were then relaxed in PBE0-D3(BJ), which also gave the harmonic vibrations. That used x2c-TZVPPall on C and H, and the energies' basis on other atoms.", "energies": "Single points on those structures, each with a search for lower electronic states, in x2c-TZVPPall (quadruple zeta from K on) with added diffuse functions, and with no counterpoise correction. Open shells are unrestricted, and so is a singlet where that lowers it. Each species has the spin that is lowest in ωB97M-V, which is the main method. ωB97M(2) is a double hybrid.", "CCSD(T)": "On restricted Hartree–Fock orbitals, in x2c-TZVPPall, plus MP2's change on going to x2c-QZVPPall with added diffuse functions. Hf to Hg instead have cc-pwCVTZ-PP and cc-pwCVQZ-PP, with core potentials. The valence is correlated, with any shells just under it, and the rest is frozen. It isn't extrapolated to a complete basis.", "thermal_terms": "An ideal gas at 1 bar, of rigid rotors with PBE0-D3(BJ)'s unscaled harmonic vibrations. The entropy of modes under about 100 cm⁻¹ is damped by Grimme's formula. Only one conformer counts, so entropies and free energies of floppy molecules are rough. All the methods share these terms, and the spin–orbit shift.", "charges_and_bond_orders": "Intrinsic charges and spin populations come from the DFT code's own form of intrinsic atomic orbitals, and bond orders are Wiberg–Mayer indices in similar orbitals.", "spin_orbit_coupling": "Only degenerate radicals' first-order lowering is counted, from their PBE0 orbitals, or for a free atom from the DFT code's built-in PBE atom."}, "check_against_measurements": "This reaction counts as unchecked, as the check had too few cases like it. On 36 measured main-group bond enthalpies (nearly all to H, halogens or alkyls, and none of them to Ga or In), ωB97M-V is off by a mean of 10 kJ/mol (3.1%), and passes the marks that were set beforehand.", "check_of_the_search": "Of 139 random reactions that were searched again, with 2.5 times the effort and other random starts, 0 of 263 species and 2 of 32 saddles came out over 4 kJ/mol lower. The largest fall in a barrier was 41 kJ/mol (13%). The reaction enthalpies moved by a mean of 0.1 kJ/mol (0.04%). That leaves out 1 whose repeat hadn't ended.", "products_less_reactants": {"enthalpy_at_298_K_kJ_per_mol": {"ωB97M-V": 361.8, "PBE0-D3(BJ)": 350.4, "r²SCAN-D4": 336.2, "ωB97M(2)": 371.3, "CCSD(T)": 368.6}, "agreement": "The 5 values agree on its sign. They span 35 kJ/mol, or 10% of ωB97M-V's.", "its_parts_kJ_per_mol": {"ωB97M-V electronic energy": 377.8, "spin–orbit shift": 0.0, "PBE0-D3(BJ) zero-point energy": -20.5, "heating to 298 K": 4.5}, "PBE0-D3(BJ)_entropy_at_298_K_J_per_mol_K": 172, "ωB97M-V_Gibbs_energy_at_1_bar_kJ_per_mol": {"298 K": 310, "500 K": 275, "700 K": 240}, "D3(BJ)_dispersion's_part_of_PBE0's_value_kJ_per_mol": 6.3}, "the_broken_bond_in_PBE0-D3(BJ)": {"ligand": "NH2", "distances_Å": {"Ge–N": 1.811}, "bond_order": 0.9, "relaxed_force_constant_N_per_m": 344, "ligand's_intrinsic_charge_e": -0.31, "ligand's_Bader_charge_e": -0.51, "electronic_energy_to_part_the_unrelaxed_fragments_kJ_per_mol": 384, "their_relaxation_afterwards_kJ_per_mol": {"the rest": -16, "the ligand": -3}}, "ceilings_on_the_rate": {"method": "A rough ceiling, as no path was searched: the equilibrium constant, times the rate at which the two products would rejoin if every collision of hard spheres 5 Å across did so, and at most kT/h. A barrier to rejoining, a change of spin or the need to line up makes the real rate lower, perhaps by powers of ten. It's the forward rate alone, in the high-pressure limit, so a small molecule at a reactor's pressure can be far slower, and a surface far faster. The rates aren't checked against measurements, and an error of 10 kJ/mol changes one 8-fold at 300 °C. The methods share their entropies, whose error can be tenfold too, and isn't in the spread.", "200 °C": {"log10_of_the_rate_per_s": {"ωB97M-V": -20.9, "PBE0-D3(BJ)": -19.6, "r²SCAN-D4": -18.0, "ωB97M(2)": -21.9, "CCSD(T)": -21.6}, "spread_across_methods_in_powers_of_ten": 3.9, "in_ωB97M-V": {"set_by": "the products' parting", "ΔH_kJ_per_mol": 361, "log10_of_the_prefactor_of_exp(−ΔH/RT)_per_s": 19.0}}, "300 °C": {"log10_of_the_rate_per_s": {"ωB97M-V": -13.9, "PBE0-D3(BJ)": -12.9, "r²SCAN-D4": -11.6, "ωB97M(2)": -14.8, "CCSD(T)": -14.5}, "spread_across_methods_in_powers_of_ten": 3.2, "in_ωB97M-V": {"set_by": "the products' parting", "ΔH_kJ_per_mol": 361, "log10_of_the_prefactor_of_exp(−ΔH/RT)_per_s": 18.9}}, "400 °C": {"log10_of_the_rate_per_s": {"ωB97M-V": -9.0, "PBE0-D3(BJ)": -8.2, "r²SCAN-D4": -7.1, "ωB97M(2)": -9.8, "CCSD(T)": -9.6}, "spread_across_methods_in_powers_of_ten": 2.7, "in_ωB97M-V": {"set_by": "the products' parting", "ΔH_kJ_per_mol": 360, "log10_of_the_prefactor_of_exp(−ΔH/RT)_per_s": 18.9}}}, "species": [{"species": "GeCl(NH2)3", "name": "triaminochlorogermane", "formula": "H6ClGeN3", "spin": "singlet", "starts_relaxed": {"by the learned potential": 32, "by DFT, until clearly higher": 2}, "in_PBE0-D3(BJ)": {"bonds_to_the_centre": [{"ligand": "Cl", "count": 1, "distances_Å": {"Ge–Cl": 2.188}, "bond_order": 0.76, "relaxed_force_constant_N_per_m": 199, "ligand's_intrinsic_charge_e": -0.4}, {"ligand": "NH2", "count": 3, "distances_Å": {"Ge–N": 1.81}, "bond_order": 0.9, "relaxed_force_constant_N_per_m": 344, "ligand's_intrinsic_charge_e": -0.31}], "angles_degrees": {"Cl–Ge–N": [109, 110], "N–Ge–N": [109, 110]}, "centre's_charge_e": {"intrinsic": 1.32, "Bader": 2.15}, "dipole_moment_D": 0.39, "highest_filled_level_eV": -7.79, "orbital_gap_eV": 7.18, "zero_point_energy_kJ_per_mol": 209.4, "entropy_at_298_K_J_per_mol_K": 374, "strongest_harmonic_infrared_bands_[cm⁻¹,km/mol]": [[574, 206], [583, 331], [735, 124], [1571, 101], [3669, 78]], "atoms_Å": "Ge 0.000 0.000 0.000; Cl -0.071 2.021 -0.836; N 1.393 -0.904 -0.720; H 2.127 -0.321 -1.093; H 1.103 -1.568 -1.424; N 0.208 0.098 1.796; H -0.076 0.976 2.205; H 1.150 -0.119 2.090; N -1.544 -0.865 -0.384; H -2.164 -0.920 0.412; H -2.048 -0.493 -1.175"}}, {"species": "GeCl(NH2)2", "name": "diamidochlorogermanium", "formula": "H4ClGeN2", "spin": "doublet", "⟨S²⟩_in_ωB97M-V": 0.754, "starts_relaxed": {"by the learned potential": 32, "by DFT, until clearly higher": 4}, "in_PBE0-D3(BJ)": {"bonds_to_the_centre": [{"ligand": "Cl", "count": 1, "distances_Å": {"Ge–Cl": 2.197}, "bond_order": 0.85, "relaxed_force_constant_N_per_m": 192, "ligand's_intrinsic_charge_e": -0.36}, {"ligand": "NH2", "count": 2, "distances_Å": {"Ge–N": 1.829}, "bond_order": 1.02, "relaxed_force_constant_N_per_m": 306, "ligand's_intrinsic_charge_e": -0.25}], "angles_degrees": {"Cl–Ge–N": [104, 115], "N–Ge–N": [103]}, "centre's_charge_e": {"intrinsic": 0.91, "Bader": 1.53}, "centre's_intrinsic_spin_population": 0.61, "dipole_moment_D": 2.03, "highest_filled_level_eV": -6.29, "orbital_gap_eV": 3.14, "zero_point_energy_kJ_per_mol": 138.5, "entropy_at_298_K_J_per_mol_K": 352, "strongest_harmonic_infrared_bands_[cm⁻¹,km/mol]": [[369, 61], [541, 183], [574, 158], [699, 57], [3558, 35]], "atoms_Å": "Ge 0.000 0.000 0.000; Cl -1.259 1.778 -0.280; N 1.090 0.463 1.393; H 0.615 0.840 2.201; H 1.731 -0.265 1.682; N 1.179 -0.319 -1.362; H 1.818 0.453 -1.512; H 0.744 -0.565 -2.240"}}, {"species": "NH2", "name": "aminyl radical", "formula": "H2N", "smiles": "[NH2]", "spin": "doublet", "⟨S²⟩_in_ωB97M-V": 0.753}], "run_times": ["search over shapes, conformers and spins, with the learned potential OrbMol-v2, 3 runs (3 to 11 atoms): 13 to 61 s each on 4 vCPUs (AMD EPYC).", "PBE0-D3(BJ) relaxations and vibrations, in the DFT code, 3 runs (3 to 11 atoms): 11 to 303 s each on 4 vCPUs (AMD EPYC).", "single points in four functionals, with PBE0's charges and bond orders, in the DFT code, 3 runs (3 to 11 atoms): 13 to 89 s each on 4 vCPUs (AMD EPYC).", "CCSD(T) in a triple-zeta basis, and MP2 in a quadruple-zeta one, in the DFT code (11 atoms): 44 s on 16 vCPUs (AMD EPYC).", "CCSD(T) in a triple-zeta basis, and MP2 in a quadruple-zeta one, in the DFT code (8 atoms): 96 s on 8 vCPUs (AMD EPYC).", "CCSD(T) in a triple-zeta basis, and MP2 in a quadruple-zeta one, in the DFT code (3 atoms): 6 s on 4 vCPUs (AMD EPYC).", "PBE0-D3(BJ) single points of the two unrelaxed fragments, in the DFT code (8 atoms): 8 s on 4 vCPUs (AMD EPYC)."]}